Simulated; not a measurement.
{"formula": "Cu3CrTe3S", "space_group": "R3m", "property": "magnetic ground state among collinear orders", "method": {"name": "r²SCAN", "program": "dft", "known_error": "On metals of V to Ni other than oxides and halides in our tests, it told rightly whether a magnet has a net moment or is an antiferromagnet in 82 of 96, made strong magnets' net moments 14% too large on average, and gave moments to 13 of 22 that have no magnetic order. Its competing phases and elements may have used any of our builds. Put on one zero, their energies agreed within 0.13 meV per atom in nine of ten, but about one magnetic run in fifty ended in another state."}, "notes": ["The moments are spins alone, and a site's is that within a sphere whose radius is about 0.4 of its atom's shortest bond.", "The values with spin–orbit coupling rest on a further run, with no atom moved and the spins started along c. All the others leave it out.", "Plain r²SCAN's moments in the antiferromagnetic metals that we tested were about right where the measured ones are large, but 1 to 2 μB too high where those are about 2 μB or less. Plain r²SCAN also gives moments, small or large, to many metals that have no magnetic order.", "Without a U, r²SCAN can turn an insulating sulfide or selenide with moments into a metal, as r²SCAN did GaV₄S₈ in our tests, though most such metals had no gap in HSE06 either."], "caution": "Some of these results are doubtful; see the notes after them.", "structure": {"cell": {"a": 8.085, "c": 10.224}, "sites": [["Cu", "9b", 0.1588, 0.8412, 0], ["Cr", "3a", 0, 0, 0.1693], ["Te", "9b", 0.1728, 0.8272, 0.2522], ["S", "3a", 0, 0, 0.9521]], "relaxed_in": "r²SCAN", "starting_structure": "a calculated one, made by putting other elements into a structure from the Materials Project or the Crystallography Open Database and relaxing it with the learned potential PET-OMat"}, "values": {"magnetic_order": "antiferromagnetic", "kind_of_order_is_decided_in_this_method": true, "net_moment_μB_per_formula_unit": 0.0, "site_moments_μB": {"Cu": [0.11, -0.11, 0.0], "Cr": [2.2, -2.2], "Te": [0.12, -0.12], "S": [0.08, -0.08]}, "with_spin_orbit": {"sizes_of_spin_moments_μB": {"Cr": 2.22}}, "without_it_on_the_same_k_points": {"sizes_of_spin_moments_μB": {"Cr": 2.2}}, "list_of_orders": [{"order": "the ground state's order (spins opposed in 1/3 of the Cr–Cr pairs at 5.80 Å)", "energy_meV_per_magnetic_atom": -0.2}, {"order": "parallel spins", "energy_meV_per_magnetic_atom": 0}, {"order": "spins opposed in half of the Cr–Cr pairs at 5.80 Å", "energy_meV_per_magnetic_atom": 9.2}, {"order": "spins opposed in 2/3 of the Cr–Cr pairs at 5.80 Å", "energy_meV_per_magnetic_atom": 35}, {"order": "spins opposed in all of the Cr–Cr pairs at 5.80 Å", "energy_meV_per_magnetic_atom": 86}]}, "ground_state": {"method": "r²SCAN", "program": "dft", "energy_above_hull_meV_per_atom": 95}, "notes_on_the_results": {"notes": ["By their coarse meshes of k-points, the list's energies can be several meV off.", "Spins are opposed in 1/3 of the Cr–Cr pairs at 5.78 Å and in 2/3 at 8.09 Å. The spins form alternating (101) layers, 5.8 Å apart.", "This is the lowest state found from nine collinear starts. The list's distances and energies, per Cr, are from rougher runs with fewer k-points, on the structure relaxed from parallel spins. With the two compared states relaxed and with the full k-points, this state lies 22 meV per Cr below parallel spins. The list leaves out the state without moments, which lies at +638.", "In its magnetic order, a distortion strains the crystal by up to 1.7%, which is averaged out in the structure that is given."]}}